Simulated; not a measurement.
{"formula": "BaLaAuO3", "space_group": "Cmcm", "property": "elastic stiffness", "method": {"name": "r²SCAN, from the stresses under strains of about 1% with the atoms relaxed, at 0 K", "program": "dft", "known_error": "In our tests of r²SCAN on semiconductors and insulators without moments, the bulk modulus was typically 6% from the measured one (167 crystals), and the shear modulus 4%, mostly too high (57)."}, "notes": ["The constants are the independent ones, in Voigt's notation, with x along a and y in the plane of a and b.", "The values leave out spin–orbit coupling.", "The remaining notes are on the crystal's structure and ground state.", "In our tests on compounds of Rh, Ir, Pd, Pt or Au with oxygen or a halogen, the gap in r²SCAN was typically 30 to 50% narrower than HSE06's, which may itself be too wide.", "With spin–orbit coupling a gap in r²SCAN is usually too narrow, so it needn't be nearer the real one than the gap without."], "values": {"bulk_modulus_GPa": null, "shear_modulus_GPa": null, "young_modulus_GPa": null, "poisson_ratio": null, "elastically_stable": false, "elastic_constants_GPa": {"C11": 108, "C12": 30.8, "C13": 40.3, "C22": 59.8, "C23": 35.2, "C33": 186, "C44": -7.5, "C55": 28.5, "C66": 23.6}, "density_g_per_cm3": 7.07}, "structure": {"cell": {"a": 3.993, "b": 13.954, "c": 8.786}, "sites": [["Ba", "4c", 0, 0.3153, 0.25], ["La", "4a", 0, 0, 0], ["Au", "4c", 0, 0.6142, 0.25], ["O", "4c", 0, 0.929, 0.25], ["O", "8f", 0, 0.3895, 0.5227]], "relaxed_in": "r²SCAN", "starting_structure": "a calculated one from the Open Quantum Materials Database"}, "ground_state": {"method": "r²SCAN", "program": "dft", "energy_above_hull_meV_per_atom": 70, "magnetic_order": "none"}, "notes_on_the_results": {"notes": ["The crystal is mechanically unstable, and has no moduli: the strain ε₄ lowers its energy."]}, "run_times": {"this_property": ["r²SCAN relaxation in a fixed cell for the elastic constants, 7 runs (12 atoms, 96 k-points): from 11 s (3 steps) to 33 s (5 steps) on 16 vCPUs, summing to 2.4 min."]}}